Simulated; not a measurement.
{"fragment": "CH3C(O)CHC(CH2)O", "formula": "C5H6O2", "face": "NiSi(111)", "about": "Part of a network of reactions for the thermal atomic layer deposition of NiSi on itself. The slab was cut from the crystal at rev-vdW-DF2's lattice (a = 5.156, b = 3.364, c = 5.600 Å), and is 8.2 Å thick, with its lowest 57% of atoms held and Ni and Si outermost. In rev-vdW-DF2 it had the lowest surface energy, by only 1 to 3%, of 39 endings of 9 low-index faces that aren't polar, each in its smallest cell, at chemical potentials midway between those of the film's equilibria with its two neighbouring solids. In rev-vdW-DF2's tests of this slab with Cl, CO and an adatom, a finer k-mesh than the energies' moved an energy of adsorption by up to 0.01 eV (0.8%), a wider cell (where the site was the same) by 0.009 eV (0.7%), and more held layers by 0.03 eV (2.3%), where the percentages are of those energies' mean size.", "method": "Plane-wave PAW DFT. rev-vdW-DF2 made the structures and vibrations, from starts that learned potentials proposed, and r²SCAN+rVV10, optB88-vdW and RPBE are single points on those structures. optB88-vdW is close kin to rev-vdW-DF2, so their agreement shows little, and RPBE has no dispersion, so it binds large fragments too weakly. A star marks what is adsorbed. Each fragment is alone in its cell on a clean face, where a film that grows is crowded and rough. Energies are electronic, with no zero-point energy unless they say so. The slab is Ni42Si48, with its lowest 51 atoms held, in a cell of 1.16 nm² by 25 Å, with a dipole correction. Its k-mesh is 2×2 shifted for structures and 3×3 shifted for energies, which are extrapolated from a Gaussian smearing of 0.2 eV. Each energy had a search for lower electronic states. rev-vdW-DF2's also tested for a magnet, and the other methods have spin only where it found one. Free molecules and solids were relaxed in rev-vdW-DF2 too, in cells and meshes of their own, and each method has one cutoff for them and the slab. Atoms count as bonded within 1.22 times the sum of their covalent radii plus 0.1 Å, and hollows of different stacking aren't told apart. Wavenumbers are with the slab held still, so by the reduced mass the stretch of a bond to one of its atoms is too low, by up to about half where that atom is much the lighter.", "search": "The learned potential PET-MAD relaxed 112 starts, which were made by docking it at random sites. It then tried 96 changes to the lowest. Another learned potential relaxed 144 more starts. DFT relaxed 5 of the proposed structures.", "known_errors": ["Against 9 binding energies of H, O and small molecules on Ru, Rh and Ir, derived from measurements, the mean absolute error was 0.33 eV (29% of the mean size) in rev-vdW-DF2, 0.49 (43%) in r²SCAN+rVV10, 0.33 (29%) in optB88-vdW and 0.29 (25%) in RPBE. In rev-vdW-DF2, all of them were too strong. RPBE's error is mostly that of NH₃ and two alkanes, which it binds too weakly or not at all. In rev-vdW-DF2, 7 differences between them of over 0.2 eV (0.61 on average) were 25% off, and 100% had the right sign. So rev-vdW-DF2 missed our pass mark (0.2 eV and 25%, with differences under 50% off and 85% right in sign). Trends between faces are barely tested. No measured case had a halogen, a precursor or a large ligand, or was on Mo or a compound.", "A random 75 early fragments were searched again, about three times as hard and from another seed. In rev-vdW-DF2 that found a state over 0.1 eV lower (3% of a mean formation energy) in 6 of them, by at most 0.8 eV. The larger ones among them had had about 50 to 65 starts on PET-MAD, where later ones have 112."], "first_starts_that_became_something_else_on_PET-MAD": {"cyclo[C(O)CH(C(CH3)(O))CH2]*": 3, "cyclo[C(CH3)CHC(O)CH2O]*": 2}, "formation_energy_eV": {"reaction": "5 CH4(g) + 2 H2O(g) → CH3C(O)CHC(CH2)O* + 9 H2(g)", "rev-vdW-DF2": 3.44, "r²SCAN+rVV10": 3.82, "optB88-vdW": 3.27, "RPBE": 5.76, "range": "2.49 eV, 61% of their mean size (0.55 eV without RPBE)", "signs": "agree"}, "in_rev-vdW-DF2": {"bonded": "C to 1 Si (×3); O to 1 Si (×2)", "bonds_to_the_slab_Å": {"C1–Si(s)": [2.06], "O5–Si(s)": [1.79], "C6–Si(s)": [2.05], "C8–Si(s)": [2.04], "O13–Si(s)": [1.7]}, "own_bonds_Å": {"C1–C4": 1.47, "C4–O5": 1.32, "C4–C6": 1.44, "C6–C8": 1.56, "C8–C9": 1.52, "C8–O13": 1.46}, "bader_charge_e": -2.69, "bader_charges_e": {"C1": -0.48, "C4": 0.66, "O5": -1.33, "C6": -0.45, "C8": -0.04, "C9": 0.03, "O13": -1.29}, "work_function_eV": {"clean": 4.92, "with_it": 4.39}, "largest_move_of_a_slab_atom_Å": 0.43, "poses_and_their_eV_above_it_on_the_structures_mesh": [["C to 1 Si (×3); O to 1 Si (×2)", 0.0], ["C to 1 Si (×2); O to 1 Si (×2)", 0.3], ["C to 1 Si (×2); O to 1 Si (×2); C to 1 Ni", 0.46], ["C to 1 Si; C to 1 Ni (×2); O to 1 Si (×2)", 0.5]], "structure_Å": "C1 0.00 0.00 1.92; H2 -0.77 -0.63 2.39; H3 0.94 -0.04 2.48; C4 -0.51 1.36 1.71; O5 -1.79 1.48 1.42; C6 0.35 2.50 1.52; H7 1.33 2.39 2.02; C8 -0.05 4.01 1.49; C9 -0.82 4.41 2.74; H10 -0.23 4.19 3.64; H11 -1.05 5.49 2.71; H12 -1.77 3.86 2.78; O13 1.20 4.77 1.48; Si(s) 0.42 -0.91 0.12; Si(s) -2.31 1.34 -0.30; Si(s) 0.78 2.14 -0.45; Si(s) -1.08 4.52 -0.19; Si(s) 2.00 5.09 0.02"}, "run_times": ["a search for a fragment's poses with the learned potential PET-MAD (103 atoms): 843 s on 16 vCPUs (AMD EPYC).", "relaxations with a learned potential, and not DFT (103 atoms): 34 s on one shared H100.", "rev-vdW-DF2 relaxation of a slab, 6 runs (90 to 103 atoms): 40 to 283 s each on 16 vCPUs (AMD EPYC, Intel Xeon).", "rev-vdW-DF2 single point on a slab, with a search for lower electronic states, 3 runs (90 to 103 atoms): 27 to 388 s each on 16 vCPUs (AMD EPYC).", "r²SCAN+rVV10 single point on a slab, with a search for lower electronic states, 2 runs (90 to 103 atoms): 126 to 149 s each on 16 vCPUs (AMD EPYC).", "optB88-vdW single point on a slab, with a search for lower electronic states, 2 runs (90 to 103 atoms): 44 to 48 s each on 16 vCPUs (AMD EPYC).", "RPBE single point on a slab, with a search for lower electronic states, 2 runs (90 to 103 atoms): 29 to 54 s each on 16 vCPUs (AMD EPYC).", "rev-vdW-DF2 force constants of an adsorbate by finite differences in the DFT code, 3 runs (103 atoms): 429 to 558 s each on 16 vCPUs (AMD EPYC)."]}